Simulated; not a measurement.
{"formula": "CeRu4P12", "space_group": "Im-3", "property": "relaxed structure and ground state", "method": {"name": "r²SCANh", "program": "dft", "in_general": "The crystal is relaxed with density functional theory in a plane-wave PAW code, using r²SCANh, a hybrid of r²SCAN with a tenth of exact exchange, with spin. DFT starts from a learned potential's guess (PET-MAD or PET-OMat) where that lies near the starting structure, and from the starting structure too where the guess goes far. A few collinear magnetic orders are tried wherever a moment survives, and the relaxation keeps the starting symmetry unless such an order lowers it. All this is at 0 K, for perfectly ordered crystals, without zero-point energy, spin–orbit coupling, a Hubbard U or long-range dispersion forces. Here r²SCAN relaxes each crystal first and searches its magnetic orders. r²SCANh then relaxes it again on a coarser k-mesh, and its energy is corrected to the usual mesh by the change that r²SCAN shows between the two. That leaves an error of about 2 meV per atom in an insulator, and up to 20 in a metal. Where both functionals give a crystal no moments and a gap of over 0.15 eV, and r²SCAN shows that the coarser mesh displaces its structure, that is corrected in the same way.", "caveats": ["Elemental Ce has several states of the f electrons in r²SCANh, and we haven't checked that the lowest is found. So a formation energy is less sure than usual."]}, "notes": ["Ce's 4f electrons are in the valence. Functionals often place such levels poorly, and we haven't tested r²SCANh on them.", "Elemental Ce has several states of the f electrons in r²SCANh, and we haven't checked that the lowest is found. So a formation energy is less sure than usual."], "structure": {"cell": {"a": 8.041}, "sites": [["Ce", "2a", 0, 0, 0], ["Ru", "8c", 0.25, 0.25, 0.25], ["P", "24g", 0, 0.1436, 0.3578]], "relaxed_in": "r²SCANh", "starting_structure": "a calculated one from the Materials Project", "before_relaxation": {"space_group": "Im-3", "cell": {"a": 8.055}, "sites": [["Ce", "2a", 0, 0, 0], ["Ru", "8c", 0.25, 0.25, 0.25], ["P", "24g", 0, 0.1433, 0.3565]]}}, "values": {"volume_Å3_per_atom": 15.29, "density_g_per_cm3": 5.85, "formation_energy_eV_per_atom": -0.834, "band_gap_eV": 0.55, "least_direct_gap_eV": 0.59, "magnetic_order": "antiferromagnetic", "net_spin_moment_μB_per_formula_unit": 0.0, "largest_atomic_spin_moment_μB": 0.87}, "notes_on_the_results": {"notes": ["Relaxed CeRu₄P₁₂: space group Im-3, 17 atoms in the primitive cell, 15.29 Å³ per atom, 5.85 g/cm³", "Neighbours: Ce has 12 P at 3.10 Å and 8 Ru at 3.48 Å. Ru has 6 P at 2.35 Å and 2 Ce at 3.48 Å [RuP₆ octahedron, angles 82 to 98°]. P has 2 P at 2.29 and 2.31 Å, 2 Ru at 2.35 Å and 1 Ce at 3.10 Å.", "Formation energy: −0.834 eV per atom, from double hcp Ce (space group P6_3/mmc, ferrimagnetic in the lowest state that our search found in r²SCANh; r²SCANh puts this form 228 meV per atom lower than fcc Ce), hcp Ru (space group P6_3/mmc) and black P (space group Cmce; measured enthalpies usually start from red P or else from white P, which lies higher).", "Magnetism: undecided, since the states that were compared may fill their orbitals differently. The results here are for the one that ends lowest, which is antiferromagnetic, with no net moment. That doubt is from r²SCAN's search. Spins are opposed in all of the Ce–Ce pairs at 6.96 Å and in none at 8.04 Å. The spins form alternating (100) layers, 4.0 Å apart. The moments within atomic spheres, whose radii are about 0.4 of each atom's shortest bond and so grow with it, are Ce ±0.87 μB. r²SCAN searched the magnetic orders from four collinear starts, and its best whose large Ce spins aren't parallel was then relaxed in r²SCANh too. In r²SCANh that lies 72 meV per Ce below the state whose large Ce spins are parallel, give or take 850 on these k-meshes, which is too little to rank them. So that difference isn't given as the energy between orders.", "r²SCANh began from r²SCAN's result, and ran on a coarser k-mesh. r²SCAN doesn't end in one state on that mesh and on the usual one, so it can't correct the energy for that mesh, which may leave it off by a few meV per atom.", "r²SCAN had relaxed the crystal to 15.43 Å³ per atom.", "Band gap (r²SCANh): 0.55 eV, indirect. The least direct gap is 0.59 eV. That is in the zone of the magnetic cell, which is twice as large as the crystal's primitive cell and folds its bands. On this structure r²SCAN's gap is 0.42 eV, and its least direct gap is 0.51 eV."]}, "run_times": {"this_calculation": ["r²SCAN single point, 11 runs: from 11 s (17 atoms, 5×5×5 k-mesh, light settings) to 4.0 min (17 atoms, 32 k-points, spin-polarised) on 4 vCPUs, summing to 18 min.", "r²SCAN single point, 7 runs (spin-polarised): from 12 s (17 atoms, 6×6×6 k-mesh, light settings) to 3.1 min (34 atoms, 108 k-points, light settings) on 16 vCPUs, summing to 8.9 min.", "r²SCAN relaxation (17 atoms, 6×6×6 k-mesh, spin-polarised, 5 steps): 58 s on 16 vCPUs (AMD EPYC).", "r²SCANh single point, 5 runs (spin-polarised): from 3.1 min (17 atoms, 32 k-points) to 35 min (34 atoms, 16 k-points) on 16 vCPUs, summing to 53 min.", "r²SCANh single point (34 atoms, 3×3×3 k-mesh, spin-polarised): 1.8 min on 32 vCPUs (Intel Xeon).", "PBEsol+U single point, 6 runs (spin-polarised): from 9 s (17 atoms, 3×3×3 k-mesh) to 52 s (34 atoms, 2×2×2 k-mesh) on 4 vCPUs, summing to 2.5 min.", "PBEsol+U search for the lowest filling of the orbitals, 3 runs (spin-polarised, light settings): from 16 s (17 atoms, 3×3×3 k-mesh) to 61 s (34 atoms, 2×2×2 k-mesh) on 4 vCPUs, summing to 2.1 min.", "r²SCANh relaxation, 2 runs (spin-polarised, 4 steps): 11 min (17 atoms, 32 k-points) and 57 min (34 atoms, 16 k-points) on 16 vCPUs.", "r²SCAN single point with band energies, 2 runs (34 atoms, 5×5×5 k-mesh, spin-polarised): 86 s (bands at 32 k-points) and 89 s (bands at 23 k-points) on 16 vCPUs (Intel Xeon).", "r²SCANh single point with band energies, 2 runs (34 atoms, 3×3×3 k-mesh, bands at 4 k-points, spin-polarised): 4.4 to 5.4 min each on 32 vCPUs.", "Together these used 43 vCPU-hours."]}}